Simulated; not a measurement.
{"formula": "Sr2Pd3Zn2", "space_group": "C2/m", "property": "electric field gradients and quadrupole couplings", "method": {"name": "r²SCAN", "program": "our DFT code", "known_error": "In our tests on 74 crystals, 83 quadrupole couplings of various elements lay typically 10% from the measured ones, and within 25% four times in five, though small ones can be far off."}, "notes": ["The gradients are for atoms at rest. Vzz is the tensor's principal value of largest size. A coupling is the size of eQVzz/h, for the isotope's tabulated quadrupole moment Q (Stone, IAEA, INDC(NDS)-0833, 2021). A site's number counts its element's sites in the structure's order."], "caution": "Some of these results are doubtful; see the notes after them.", "structure": {"cell": {"a": 11.117, "b": 4.183, "c": 7.224, "beta": 116.76}, "sites": [["Sr", "4i", 0.3605, 0, 0.2498], ["Pd", "2a", 0, 0, 0], ["Pd", "4i", 0.1472, 0, 0.4339], ["Zn", "4i", 0.3734, 0, 0.7844]], "relaxed_in": "r²SCAN", "starting_structure": "a calculated one from the Alexandria database"}, "values": {"sites": {"Sr": {"Vzz_1e21_V_per_m2": 7.23, "asymmetry": 0.84, "isotope": "87Sr", "quadrupole_coupling_size_MHz": 53.3, "highest_NQR_line_MHz": 8.36}, "Pd1": {"Vzz_1e21_V_per_m2": -6.62, "asymmetry": 0.9, "isotope": "105Pd", "quadrupole_coupling_size_MHz": 106, "highest_NQR_line_MHz": 28.4}, "Pd2": {"Vzz_1e21_V_per_m2": 5.75, "asymmetry": 0.96, "isotope": "105Pd", "quadrupole_coupling_size_MHz": 91.7, "highest_NQR_line_MHz": 24.4}, "Zn": {"Vzz_1e21_V_per_m2": 6.68, "asymmetry": 0.36, "Vzz_axis": "at 70° to its shortest bond (to Pd)", "isotope": "67Zn", "quadrupole_coupling_size_MHz": 19.7, "highest_NQR_line_MHz": 5.77}}}, "ground_state": {"method": "r²SCAN", "program": "our DFT code", "energy_above_hull_meV_per_atom": 90, "magnetic_order": "none"}, "notes_on_the_results": {"notes": ["The gradient at Pd1 and Pd2 is what is left of large parts that cancel. In our repeats of gradients over 0.3 × 10²¹ V/m² that passed our other checks, our DFT code's and VASP's sizes differed by over a quarter at 3 of 36 sites of Pd and 12 of 55 of Pt.", "At Sr, Pd1 and Pd2, a coarser mesh of k-points may change the gradient by up to a quarter, or by 0.04 × 10²¹ V/m² where it is small.", "Where the asymmetry is near 1, Vzz's sign and axis say little."]}, "run_times": {"this_property": ["Our DFT code, r²SCAN single point with electric field gradients, 2 runs (7 atoms): 16 s (1,323 k-points) and 26 s (2,800 k-points) on 16 vCPUs (AMD EPYC)."]}}